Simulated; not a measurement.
{"material": "amorphous Sc₀.₆Al₀.₄O₁.₅ on AlGaAs₂", "family": "amorphous insulators on silicon, germanium and other cubic channels", "design": {"channel": "AlGaAs2", "host": "Sc", "guest": "Al", "share": 0.4, "nitrogen": 0}, "what": "band alignment of amorphous Sc₀.₆Al₀.₄O₁.₅ and AlGaAs₂(001), as the mean of 10 stacks", "method": "A stack is periodic, with two abrupt interfaces on AlGaAs₂(001), and has no native oxide, interlayer or hydrogen. No fixed charge is added. Both of the channel's faces end in Al and Ga. The insulator has just enough extra anions to take the electrons of the faces' cut bonds. The channel is an unstrained, ordered cell of eight atoms, and not a random alloy. The insulator was melted and quenched between the faces by the learned potential PET-MAD, with every mass set to 25 u, under restraints that keep the channel whole, its back bonds free of anions, the anions apart and the film unpolarised. Then r²SCAN relaxed it for up to about eight steps at one k-point, with the channel's inner planes held, and lined up the two sides by the potentials at their atoms. The insulator's edges are medians over 6 cells of the glass alone, which PET-MAD quenched and r²SCAN relaxed. They are from PBE0 with 1/ε∞ of exact exchange, in one snapshot of PET-MAD's zero-point and 300 K vibrations. The channel's edges are HSE06's at r²SCAN's lattice, with the valence edge raised as spin–orbit coupling raises r²SCAN's. The code is our DFT code, but for the channel's lattice and spin–orbit shift and the glass's ε∞, which are VASP's. VASP is version 6.6.1, in our patched build r9 for the channel, and our patched build r10 for the permittivity. Stacks and cells of the glass are tested by their structures, with limits of our own, and those that fail are left out of the means. A stack fails if no chain of bonds leads through its insulator, if it holds a molecule of N₂, or if it partly crystallised. A cell of the glass fails for either of the last two reasons, and also counts as partly crystallised if neighbouring cations' bond-order vectors q₆ overlap by over 0.5 on average. One with a bond between two anions is also run in r²SCAN on 2×2×2 k-points, and fails unless it has a gap of at least 0.5 eV there. Any that fail several tests are counted under only one. The method's own check against measurements was made without these tests. In 1 of the 6 cells of the glass that count, the conduction edge passes over a different number of empty levels in the snapshot than at rest, so its shift with the vibrations is partly a change of level. PET-MAD gives forces in two ways, as the gradient of its energy and by a quicker direct prediction, which needn't agree with it. The glass alone was quenched with the gradient. The stacks, and the glasses in the method's own check against measurements, were quenched with the direct forces. On average, the middles of the stacks' films are 89% as dense as the glass. The optical permittivity is from r²SCAN in VASP.", "check_against_measurements": {"summary": "This method failed its check, against internal photoemission from one group on 12 channels and photoemission from seven groups on silicon. Between channels, a change in the insulator's conduction edge over the channel's valence edge was 0.68 eV off (root mean square), where 0.5 was allowed and predicting no change gives 0.70. A change of insulator was 0.69 eV off for electrons, against 0.64, and 0.87 for holes, against 0.92. Without silica, both were about twice as far off as predicting no change. Against internal photoemission, the conduction edges of insulators other than silica lay 0.5 eV too low on silicon, on average, and 0.5 eV too high on germanium. Barriers for holes were 0.7 eV too high on average, and Al₂O₃'s and HfO₂'s on silicon 0.9 to 2.3 eV too high. Nine of the alloy channels weren't compared, SiGe among them. The channel's gap, which the barrier for electrons subtracts, is unchecked, as are the density, the permittivity and the bonds.", "properties": {}}, "caveats": ["The potential feels no long-range field, and it sets where the ions near the interface end up, and so the interface's dipole. Melting eight pairs again in r²SCAN moved their mean barriers by up to 0.7 eV, and the standard errors leave that out.", "A stack has a gap if r²SCAN gives it over 0.3 eV at its one k-point. The others are averaged in, and the mean is unsound if they are the majority.", "By our own rule, a cell is partly crystallised if its cations' strongest Bragg peak is over half a perfect crystal's. Glassy ones have 0.15 to 0.4 of it, and some lie between.", "The hybrid's gaps of these glasses can miss those of real films by about 2 eV either way. Silica's is 9.9 eV against a measured 8.9 (Afanas'ev and Stesmans, 2000)."], "percent_of_stacks_with_a_gap": 100.0, "channel_gap_ev": 1.736, "values": {"electron_barrier_ev": 1.561, "hole_barrier_ev": 3.096, "insulator_gap_ev": 6.392, "density_g_cm3": 3.443, "optical_permittivity": 3.622}, "standard_errors_of_sampling": {"electron_barrier_ev": 0.118, "hole_barrier_ev": 0.118, "insulator_gap_ev": 0.063, "density_g_cm3": 0.029, "optical_permittivity": 0.036}, "standard_deviation_between_stacks_ev": 0.343, "with_the_glass_edges_from": {"r2scan": {"electron_barrier_ev": 0.764, "hole_barrier_ev": 1.981}, "hse06": {"electron_barrier_ev": 1.216, "hole_barrier_ev": 2.702}, "dielectric_dependent_pbe0_at_rest": {"electron_barrier_ev": 1.704, "hole_barrier_ev": 3.258}}, "tests_of_the_structures": {"stacks": {"calculated": 10, "passed": 10}, "cells_of_the_glass": {"calculated": 6, "passed": 6}}, "definitions": "The barrier for holes is the channel's valence edge less the insulator's, and that for electrons is the insulator's conduction edge less the channel's. By our own rule, the glass's valence edge passes over one filled level for every 20 anions, which in oxides usually puts it 0.2 to 0.7 eV under the highest, and with nitrogen can put it further. Its conduction edge passes over up to as many empty levels that are spread over fewer than ten atoms.", "run_times": ["r²SCAN and HSE06 on the channel's crystal in our DFT code (8 atoms): 41 s on 16 vCPUs (AMD EPYC).", "melt and quench of the insulator on the channel with PET-MAD, 10 runs (245 atoms): 1,006 to 1,972 s each on 16 vCPUs (AMD EPYC).", "r²SCAN relaxation of the stack in our DFT code, 10 runs (245 atoms): 187 to 433 s each on 16 vCPUs (Intel Xeon).", "melt, quench and vibrations of the glass with PET-MAD, on its energy's gradient, 6 runs (115 atoms): 2,485 to 3,586 s each on 4 vCPUs (AMD EPYC, Intel Xeon).", "r²SCAN relaxation of the glass in our DFT code, 6 runs (115 atoms): 96 to 172 s each on 16 vCPUs (AMD EPYC, Intel Xeon).", "levels of the glass in our DFT code, once with HSE06 and twice with dielectric-dependent PBE0, 6 runs (115 atoms): 283 to 730 s each on 16 vCPUs (AMD EPYC, Intel Xeon)."]}